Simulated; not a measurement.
{"material": "amorphous Ta₂O₅ on Ga₂AsSb", "family": "amorphous insulators on silicon, germanium and other cubic channels", "design": {"channel": "Ga2AsSb", "host": "Ta", "guest": null, "share": 0.2, "nitrogen": 0}, "what": "one periodic stack of amorphous Ta₂O₅ and Ga₂AsSb(001), with two interfaces", "formula": "Ga48Ta38As20O107Sb20", "method": "A stack is periodic, with two abrupt interfaces on Ga₂AsSb(001), and has no native oxide, interlayer, hydrogen or fixed charge. Both of the channel's faces end in Ga. The insulator has just enough extra anions to take the electrons of the faces' cut bonds. The channel is an unstrained, ordered cell of eight atoms, and not a random alloy. The insulator was melted and quenched between the faces by the learned potential PET-MAD, with every mass set to 25 u, under restraints that keep the channel whole, its back bonds free of anions, the anions apart and the film unpolarised. Then r²SCAN relaxed it for up to about eight steps at one k-point, with the channel's inner planes held, and lined up the two sides by the potentials at their atoms. The insulator's edges are medians over 6 cells of the glass alone, which PET-MAD quenched and r²SCAN relaxed. They are from PBE0 with 1/ε∞ of exact exchange, in one snapshot of PET-MAD's zero-point and 300 K vibrations. The channel's edges are HSE06's at r²SCAN's lattice, with the valence edge raised as spin–orbit coupling raises r²SCAN's. The code is our DFT code, but for the channel's lattice and spin–orbit shift and the glass's ε∞, which are VASP's.", "check_against_measurements": {"summary": "This method failed its check, against internal photoemission from one group on 12 channels and photoemission from seven groups on silicon. Between channels, a change in the insulator's conduction edge over the channel's valence edge was 0.68 eV off (root mean square), where 0.5 was allowed and predicting no change gives 0.70. A change of insulator was 0.69 eV off for electrons, against 0.64, and 0.87 for holes, against 0.92. Without silica, both were about twice as far off as predicting no change. Against internal photoemission, the conduction edges of insulators other than silica lay 0.5 eV too low on silicon, on average, and 0.5 eV too high on germanium. Barriers for holes were 0.7 eV too high on average, and Al₂O₃'s and HfO₂'s on silicon 0.9 to 2.3 eV too high. Nine of the alloy channels weren't compared, SiGe among them. The channel's gap, which the barrier for electrons subtracts, is unchecked, as are the density, the permittivity and the bonds.", "properties": {}}, "caveats": ["The potential feels no long-range field, and it sets where the ions near the interface end up, and so the interface's dipole. Melting eight pairs again in r²SCAN moved their mean barriers by up to 0.7 eV, and the standard errors leave that out.", "A stack has a gap if r²SCAN gives it over 0.3 eV at its one k-point. The others are averaged in, and the mean is unsound if they are the majority.", "By our own rule, a cell is partly crystallised if its cations' strongest Bragg peak is over half a perfect crystal's. Glassy ones have 0.15 to 0.4 of it, and some lie between.", "The hybrid's gaps of these glasses can miss those of real films by about 2 eV either way. Silica's is 9.9 eV against a measured 8.9 (Afanas'ev and Stesmans, 2000)."], "this_stack": {"electron_barrier_ev": 1.346, "hole_barrier_ev": 3.928, "r2scan_gap_at_one_k_point_ev": 1.192}, "mean_of_all_stacks": {"electron_barrier_ev": 1.516, "hole_barrier_ev": 3.758, "percent_with_a_gap": 100.0}, "partly_crystallised": false, "strongest_bragg_peak_of_the_cations": 0.2, "mean_atom_of_the_channel_faces": {"bonds_to_insulator_anions": 2.062, "bonds_to_insulator_cations": 0.125, "bonds_along_the_face": 0.0, "share_with_under_four_bonds": 0.0}, "largest_force_left_ev_angstrom": 0.232, "quench_ps": 13.8, "structure_from_learned_potential": {"lattice_angstrom": [[11.814, 0.0, 0.0], [0.0, 11.814, 0.0], [0.0, 0.0, 32.722]], "sites_fractional": [["Ga", 0.0305, 0.9847, 0.448], ["Ga", 0.1874, 0.2193, 0.4512], ["Ga", 0.9875, 0.4744, 0.459], ["Ga", 0.2801, 0.7762, 0.4543], ["Ga", 0.4713, 0.9737, 0.4526], ["Ga", 0.7899, 0.2836, 0.4477], ["Ga", 0.5325, 0.4679, 0.4462], ["Ga", 0.7266, 0.8148, 0.4549], ["As", 0.1089, 0.3725, 0.4069], ["Sb", 0.3658, 0.1312, 0.4105], ["As", 0.1419, 0.8639, 0.404], ["Sb", 0.3836, 0.6133, 0.4119], ["As", 0.6455, 0.3638, 0.3993], ["Sb", 0.8821, 0.1125, 0.4069], ["As", 0.6052, 0.8833, 0.4014], ["Sb", 0.8698, 0.6429, 0.4181], ["Ga", 0.0043, 0.2439, 0.3605], ["Ga", 0.2457, 0.0042, 0.3612], ["Ga", 0.0056, 0.7454, 0.364], ["Ga", 0.2405, 0.497, 0.3642], ["Ga", 0.5077, 0.246, 0.3614], ["Ga", 0.7378, 0.0011, 0.361], ["Ga", 0.5034, 0.7406, 0.3612], ["Ga", 0.7511, 0.5142, 0.3631], ["As", 0.125, 0.125, 0.3159], ["Sb", 0.375, 0.375, 0.3159], ["As", 0.125, 0.625, 0.3159], ["Sb", 0.375, 0.875, 0.3159], ["As", 0.625, 0.125, 0.3159], ["Sb", 0.875, 0.375, 0.3159], ["As", 0.625, 0.625, 0.3159], ["Sb", 0.875, 0.875, 0.3159], ["Ga", 0.0087, 0.0, 0.2708], ["Ga", 0.2413, 0.25, 0.2708], ["Ga", 0.0087, 0.5, 0.2708], ["Ga", 0.2413, 0.75, 0.2708], ["Ga", 0.5087, 0.0, 0.2708], ["Ga", 0.7413, 0.25, 0.2708], ["Ga", 0.5087, 0.5, 0.2708], ["Ga", 0.7413, 0.75, 0.2708], ["As", 0.125, 0.375, 0.2256], ["Sb", 0.375, 0.125, 0.2256], ["As", 0.125, 0.875, 0.2256], ["Sb", 0.375, 0.625, 0.2256], ["As", 0.625, 0.375, 0.2256], ["Sb", 0.875, 0.125, 0.2256], ["As", 0.625, 0.875, 0.2256], ["Sb", 0.875, 0.625, 0.2256], ["Ga", 0.0087, 0.25, 0.1805], ["Ga", 0.2413, 0.0, 0.1805], ["Ga", 0.0087, 0.75, 0.1805], ["Ga", 0.2413, 0.5, 0.1805], ["Ga", 0.5087, 0.25, 0.1805], ["Ga", 0.7413, 0.0, 0.1805], ["Ga", 0.5087, 0.75, 0.1805], ["Ga", 0.7413, 0.5, 0.1805], ["As", 0.125, 0.125, 0.1354], ["Sb", 0.375, 0.375, 0.1354], ["As", 0.125, 0.625, 0.1354], ["Sb", 0.375, 0.875, 0.1354], ["As", 0.625, 0.125, 0.1354], ["Sb", 0.875, 0.375, 0.1354], ["As", 0.625, 0.625, 0.1354], ["Sb", 0.875, 0.875, 0.1354], ["Ga", 0.0085, 0.0046, 0.092], ["Ga", 0.2335, 0.256, 0.0922], ["Ga", 0.0058, 0.5108, 0.0915], ["Ga", 0.2372, 0.7488, 0.0907], ["Ga", 0.5061, 0.0032, 0.0887], ["Ga", 0.7372, 0.2533, 0.0927], ["Ga", 0.5071, 0.506, 0.0886], ["Ga", 0.7364, 0.749, 0.0898], ["As", 0.1253, 0.3874, 0.0514], ["Sb", 0.3689, 0.1355, 0.0471], ["As", 0.1329, 0.8899, 0.0494], ["Sb", 0.3702, 0.6315, 0.0426], ["As", 0.6397, 0.3855, 0.0458], ["Sb", 0.8713, 0.1319, 0.0495], ["As", 0.6242, 0.8734, 0.0429], ["Sb", 0.8894, 0.6523, 0.0457], ["Ga", 0.9931, 0.2779, 0.0091], ["Ga", 0.2531, 0.9985, 0.9953], ["Ga", 0.9824, 0.8361, 0.0015], ["Ga", 0.2719, 0.465, 0.9997], ["Ga", 0.5419, 0.2329, 0.0097], ["Ga", 0.7526, 0.0007, 0.0029], ["Ga", 0.4685, 0.7937, 0.9968], ["Ga", 0.8038, 0.4822, 0.0078], ["O", 0.0401, 0.3346, 0.7582], ["O", 0.3684, 0.9335, 0.7681], ["O", 0.2519, 0.352, 0.7038], ["Ta", 0.4753, 0.2181, 0.7271], ["Ta", 0.616, 0.5881, 0.6261], ["O", 0.2402, 0.7103, 0.9088], ["O", 0.1989, 0.8199, 0.6287], ["O", 0.4659, 0.3753, 0.4859], ["O", 0.6367, 0.7557, 0.4988], ["Ta", 0.648, 0.7263, 0.7254], ["O", 0.212, 0.1428, 0.6308], ["O", 0.4697, 0.6971, 0.6213], ["O", 0.8276, 0.6411, 0.5362], ["O", 0.7496, 0.6737, 0.6142], ["O", 0.9864, 0.9006, 0.7729], ["O", 0.2498, 0.6262, 0.5926], ["O", 0.7183, 0.1742, 0.67], ["Ta", 0.3937, 0.6879, 0.8978], ["Ta", 0.0147, 0.4075, 0.8676], ["O", 0.0036, 0.9316, 0.8871], ["Ta", 0.024, 0.0377, 0.9302], ["O", 0.5014, 0.716, 0.7552], ["O", 0.0497, 0.0153, 0.6626], ["O", 0.62, 0.4187, 0.9128], ["O", 0.8923, 0.9489, 0.9763], ["O", 0.8742, 0.8114, 0.8349], ["Ta", 0.6762, 0.6199, 0.5212], ["O", 0.5417, 0.2314, 0.7803], ["O", 0.0228, 0.6506, 0.7495], ["Ta", 0.4622, 0.3802, 0.9227], ["Ta", 0.125, 0.6179, 0.7949], ["Ta", 0.8106, 0.1088, 0.8652], ["O", 0.5592, 0.0886, 0.7161], ["O", 0.0221, 0.523, 0.8242], ["O", 0.3145, 0.11, 0.9487], ["O", 0.4655, 0.7114, 0.9456], ["O", 0.0183, 0.92, 0.5001], ["O", 0.9235, 0.5057, 0.684], ["O", 0.6074, 0.0926, 0.9857], ["O", 0.2538, 0.3144, 0.9826], ["O", 0.0019, 0.6871, 0.6415], ["O", 0.0833, 0.5149, 0.5017], ["O", 0.4018, 0.2416, 0.5676], ["Ta", 0.3643, 0.7891, 0.7439], ["O", 0.3192, 0.5793, 0.6766], ["Ta", 0.2636, 0.0504, 0.7828], ["O", 0.8886, 0.3706, 0.9874], ["Ta", 0.9037, 0.6779, 0.5876], ["O", 0.0677, 0.1804, 0.9713], ["O", 0.7079, 0.2038, 0.4856], ["O", 0.0207, 0.7441, 0.9575], ["O", 0.7309, 0.9794, 0.8776], ["Ta", 0.5708, 0.9273, 0.8724], ["O", 0.4229, 0.5301, 0.8842], ["O", 0.8381, 0.981, 0.708], ["Ta", 0.0021, 0.9779, 0.7222], ["Ta", 0.0502, 0.8684, 0.6316], ["O", 0.2944, 0.4808, 0.5386], ["O", 0.0153, 0.8296, 0.6927], ["O", 0.1564, 0.0148, 0.7394], ["Ta", 0.3585, 0.3465, 0.5242], ["O", 0.593, 0.5704, 0.5666], ["O", 0.2292, 0.7086, 0.5024], ["O", 0.9255, 0.0739, 0.8256], ["O", 0.7707, 0.9445, 0.4812], ["O", 0.953, 0.126, 0.7451], ["O", 0.8731, 0.0828, 0.5327], ["O", 0.0657, 0.1931, 0.5664], ["O", 0.4348, 0.2255, 0.6636], ["Ta", 0.7606, 0.4844, 0.9088], ["Ta", 0.0218, 0.0503, 0.5324], ["O", 0.1653, 0.9767, 0.821], ["O", 0.1288, 0.9585, 0.9629], ["O", 0.884, 0.1303, 0.9147], ["O", 0.0469, 0.6767, 0.5607], ["O", 0.1627, 0.3646, 0.8439], ["Ta", 0.5152, 0.1782, 0.8336], ["O", 0.0715, 0.9843, 0.5854], ["O", 0.6297, 0.8755, 0.7137], ["O", 0.8677, 0.3786, 0.8984], ["Ta", 0.3193, 0.6997, 0.6356], ["O", 0.6845, 0.1972, 0.8519], ["O", 0.0932, 0.114, 0.4794], ["O", 0.3368, 0.3646, 0.7938], ["O", 0.5606, 0.9282, 0.9317], ["O", 0.5975, 0.638, 0.6835], ["O", 0.306, 0.3418, 0.9034], ["O", 0.0937, 0.7503, 0.8319], ["Ta", 0.7006, 0.0657, 0.51], ["O", 0.7133, 0.6815, 0.7791], ["O", 0.7204, 0.472, 0.6443], ["O", 0.3413, 0.7968, 0.689], ["Ta", 0.3825, 0.4346, 0.673], ["Ta", 0.028, 0.8926, 0.8296], ["Ta", 0.8685, 0.4102, 0.6366], ["Ta", 0.1728, 0.6024, 0.5362], ["O", 0.1684, 0.5478, 0.9678], ["O", 0.8946, 0.0883, 0.6158], ["O", 0.79, 0.2944, 0.6045], ["O", 0.2875, 0.376, 0.6266], ["O", 0.8077, 0.7105, 0.7084], ["O", 0.4768, 0.3807, 0.7169], ["O", 0.9208, 0.5088, 0.5992], ["O", 0.6491, 0.5202, 0.4801], ["O", 0.333, 0.1738, 0.7439], ["Ta", 0.2061, 0.3446, 0.7567], ["O", 0.9165, 0.8352, 0.5993], ["O", 0.7685, 0.557, 0.9576], ["O", 0.495, 0.2444, 0.9521], ["O", 0.6432, 0.7807, 0.8588], ["O", 0.3661, 0.8851, 0.4748], ["O", 0.7733, 0.5792, 0.8623], ["Ta", 0.0454, 0.1527, 0.6203], ["O", 0.0882, 0.3481, 0.9151], ["O", 0.2466, 0.7192, 0.7698], ["O", 0.0063, 0.5556, 0.8999], ["O", 0.6875, 0.9853, 0.6361], ["O", 0.4141, 0.4646, 0.9658], ["Ta", 0.0047, 0.2055, 0.7897], ["Ta", 0.6935, 0.0199, 0.6898], ["Ta", 0.7586, 0.7128, 0.8316], ["O", 0.4371, 0.8173, 0.8691], ["O", 0.1631, 0.1926, 0.7922], ["Ta", 0.7496, 0.1415, 0.6129], ["O", 0.244, 0.2728, 0.5001], ["O", 0.9393, 0.2914, 0.8344], ["O", 0.6638, 0.1014, 0.5666], ["O", 0.1877, 0.4992, 0.7618], ["Ta", 0.9515, 0.6589, 0.6974], ["O", 0.497, 0.4675, 0.6368], ["Ta", 0.1055, 0.6411, 0.9307], ["Ta", 0.1939, 0.2417, 0.937], ["O", 0.5612, 0.0124, 0.8249], ["O", 0.4957, 0.0869, 0.8911], ["Ta", 0.3111, 0.4205, 0.8463], ["O", 0.3945, 0.9299, 0.98], ["Ta", 0.4749, 0.0616, 0.9484], ["O", 0.1287, 0.1204, 0.9004], ["O", 0.9902, 0.2877, 0.644], ["O", 0.5545, 0.0269, 0.4955], ["Ta", 0.3356, 0.2314, 0.6201], ["O", 0.3669, 0.1224, 0.8219], ["O", 0.4696, 0.319, 0.8598], ["O", 0.8809, 0.3767, 0.4756], ["O", 0.2542, 0.5665, 0.8358]]}, "structure_after_r2scan": {"lattice_angstrom": [[11.814, 0.0, 0.0], [0.0, 11.814, 0.0], [0.0, 0.0, 32.722]], "sites_fractional": [["Ga", 0.0321, 0.9806, 0.4467], ["Ga", 0.189, 0.2181, 0.4494], ["Ga", 0.9906, 0.4738, 0.4572], ["Ga", 0.285, 0.7741, 0.4518], ["Ga", 0.4763, 0.9717, 0.4512], ["Ga", 0.794, 0.2816, 0.4465], ["Ga", 0.5366, 0.4618, 0.4451], ["Ga", 0.7323, 0.8131, 0.4536], ["As", 0.1109, 0.3706, 0.4056], ["Sb", 0.3685, 0.1308, 0.4108], ["As", 0.1453, 0.8626, 0.4028], ["Sb", 0.3873, 0.6086, 0.4118], ["As", 0.65, 0.3617, 0.3975], ["Sb", 0.8853, 0.1104, 0.4068], ["As", 0.6081, 0.8808, 0.4006], ["Sb", 0.8738, 0.643, 0.4179], ["Ga", 0.0046, 0.2428, 0.3597], ["Ga", 0.2475, 0.0058, 0.3608], ["Ga", 0.0066, 0.7456, 0.3631], ["Ga", 0.2414, 0.4968, 0.3636], ["Ga", 0.5072, 0.246, 0.361], ["Ga", 0.7391, 0.0014, 0.3607], ["Ga", 0.5032, 0.7391, 0.3608], ["Ga", 0.7531, 0.5159, 0.3626], ["As", 0.125, 0.125, 0.3159], ["Sb", 0.375, 0.375, 0.3159], ["As", 0.125, 0.625, 0.3159], ["Sb", 0.375, 0.875, 0.3159], ["As", 0.625, 0.125, 0.3159], ["Sb", 0.875, 0.375, 0.3159], ["As", 0.625, 0.625, 0.3159], ["Sb", 0.875, 0.875, 0.3159], ["Ga", 0.0087, 0.0, 0.2708], ["Ga", 0.2413, 0.25, 0.2708], ["Ga", 0.0087, 0.5, 0.2708], ["Ga", 0.2413, 0.75, 0.2708], ["Ga", 0.5087, 0.0, 0.2708], ["Ga", 0.7413, 0.25, 0.2708], ["Ga", 0.5087, 0.5, 0.2708], ["Ga", 0.7413, 0.75, 0.2708], ["As", 0.125, 0.375, 0.2256], ["Sb", 0.375, 0.125, 0.2256], ["As", 0.125, 0.875, 0.2256], ["Sb", 0.375, 0.625, 0.2256], ["As", 0.625, 0.375, 0.2256], ["Sb", 0.875, 0.125, 0.2256], ["As", 0.625, 0.875, 0.2256], ["Sb", 0.875, 0.625, 0.2256], ["Ga", 0.0087, 0.25, 0.1805], ["Ga", 0.2413, 0.0, 0.1805], ["Ga", 0.0087, 0.75, 0.1805], ["Ga", 0.2413, 0.5, 0.1805], ["Ga", 0.5087, 0.25, 0.1805], ["Ga", 0.7413, 0.0, 0.1805], ["Ga", 0.5087, 0.75, 0.1805], ["Ga", 0.7413, 0.5, 0.1805], ["As", 0.125, 0.125, 0.1354], ["Sb", 0.375, 0.375, 0.1354], ["As", 0.125, 0.625, 0.1354], ["Sb", 0.375, 0.875, 0.1354], ["As", 0.625, 0.125, 0.1354], ["Sb", 0.875, 0.375, 0.1354], ["As", 0.625, 0.625, 0.1354], ["Sb", 0.875, 0.875, 0.1354], ["Ga", 0.0062, 0.0083, 0.0908], ["Ga", 0.2296, 0.2572, 0.09], ["Ga", 0.0091, 0.5067, 0.0912], ["Ga", 0.2431, 0.7416, 0.0905], ["Ga", 0.5063, 0.0005, 0.0876], ["Ga", 0.7394, 0.2507, 0.0919], ["Ga", 0.5069, 0.5061, 0.088], ["Ga", 0.7333, 0.7501, 0.0897], ["As", 0.1156, 0.3834, 0.0452], ["Sb", 0.3646, 0.1301, 0.0441], ["As", 0.1228, 0.8743, 0.0505], ["Sb", 0.3727, 0.6256, 0.0386], ["As", 0.6353, 0.3765, 0.0435], ["Sb", 0.8707, 0.1362, 0.0442], ["As", 0.6176, 0.8648, 0.04], ["Sb", 0.8851, 0.6453, 0.0464], ["Ga", 0.9772, 0.2832, 0.9969], ["Ga", 0.2469, 0.9733, 0.0021], ["Ga", 0.9716, 0.8189, 0.0017], ["Ga", 0.2764, 0.4538, 0.9974], ["Ga", 0.5404, 0.2212, 0.0059], ["Ga", 0.7531, 0.9881, 0.0032], ["Ga", 0.4636, 0.7821, 0.9861], ["Ga", 0.7866, 0.4871, 0.006], ["O", 0.0662, 0.2958, 0.7461], ["O", 0.3591, 0.935, 0.7623], ["O", 0.2705, 0.3518, 0.7028], ["Ta", 0.4799, 0.2098, 0.7274], ["Ta", 0.6261, 0.588, 0.6264], ["O", 0.2205, 0.6968, 0.9003], ["O", 0.2049, 0.8135, 0.6289], ["O", 0.4688, 0.3614, 0.4819], ["O", 0.6459, 0.7524, 0.4977], ["Ta", 0.6569, 0.7133, 0.7295], ["O", 0.2148, 0.1414, 0.6315], ["O", 0.4824, 0.696, 0.6213], ["O", 0.8364, 0.6348, 0.5351], ["O", 0.7598, 0.6709, 0.6137], ["O", 0.982, 0.894, 0.7718], ["O", 0.2656, 0.6267, 0.5896], ["O", 0.7249, 0.1615, 0.6729], ["Ta", 0.374, 0.6685, 0.8867], ["Ta", 0.0192, 0.3999, 0.8639], ["O", 0.9996, 0.9256, 0.8856], ["Ta", 0.0276, 0.0333, 0.9298], ["O", 0.5075, 0.7111, 0.7567], ["O", 0.0513, 0.0094, 0.6628], ["O", 0.6423, 0.3982, 0.9177], ["O", 0.8897, 0.9347, 0.9762], ["O", 0.8815, 0.7823, 0.8352], ["Ta", 0.6832, 0.6165, 0.5204], ["O", 0.5494, 0.2092, 0.7794], ["O", 0.0385, 0.643, 0.7482], ["Ta", 0.4798, 0.3713, 0.9206], ["Ta", 0.1387, 0.6109, 0.7936], ["Ta", 0.8148, 0.0797, 0.8647], ["O", 0.5491, 0.075, 0.712], ["O", 0.0317, 0.5272, 0.8248], ["O", 0.3223, 0.1085, 0.9386], ["O", 0.4334, 0.6969, 0.9369], ["O", 0.0267, 0.9144, 0.4991], ["O", 0.9334, 0.501, 0.6842], ["O", 0.602, 0.0769, 0.9831], ["O", 0.2535, 0.3029, 0.979], ["O", 0.0084, 0.6821, 0.6414], ["O", 0.0933, 0.5114, 0.4984], ["O", 0.4017, 0.2321, 0.5652], ["Ta", 0.3732, 0.786, 0.7428], ["O", 0.3321, 0.5695, 0.6729], ["Ta", 0.2615, 0.0469, 0.7862], ["O", 0.8682, 0.3825, 0.9706], ["Ta", 0.9138, 0.6691, 0.5861], ["O", 0.0617, 0.1815, 0.9647], ["O", 0.7111, 0.2011, 0.4843], ["O", 0.0257, 0.7345, 0.9581], ["O", 0.7314, 0.9517, 0.8759], ["Ta", 0.5696, 0.9013, 0.8705], ["O", 0.4363, 0.5117, 0.8818], ["O", 0.8379, 0.9644, 0.7026], ["Ta", 0.9933, 0.9765, 0.7217], ["Ta", 0.0564, 0.8605, 0.6322], ["O", 0.3065, 0.4785, 0.5349], ["O", 0.0219, 0.8246, 0.6928], ["O", 0.1361, 0.0377, 0.7442], ["Ta", 0.3642, 0.3396, 0.5217], ["O", 0.6027, 0.572, 0.5669], ["O", 0.2325, 0.7066, 0.4999], ["O", 0.9343, 0.0623, 0.8248], ["O", 0.7779, 0.9443, 0.4787], ["O", 0.9286, 0.118, 0.7433], ["O", 0.8822, 0.0801, 0.5292], ["O", 0.0727, 0.1866, 0.5658], ["O", 0.4427, 0.2247, 0.6616], ["Ta", 0.7885, 0.4573, 0.9178], ["Ta", 0.0294, 0.0452, 0.5309], ["O", 0.1644, 0.9655, 0.8207], ["O", 0.1333, 0.9608, 0.9628], ["O", 0.8783, 0.1128, 0.9148], ["O", 0.0565, 0.6632, 0.5601], ["O", 0.1772, 0.3729, 0.84], ["Ta", 0.526, 0.1573, 0.8342], ["O", 0.0756, 0.9809, 0.5859], ["O", 0.64, 0.8635, 0.7178], ["O", 0.8775, 0.3515, 0.8867], ["Ta", 0.3312, 0.6937, 0.6344], ["O", 0.6946, 0.1702, 0.8482], ["O", 0.0978, 0.1096, 0.4775], ["O", 0.357, 0.3578, 0.7923], ["O", 0.5446, 0.9014, 0.9294], ["O", 0.6077, 0.6337, 0.6849], ["O", 0.3179, 0.3294, 0.9002], ["O", 0.1037, 0.747, 0.8274], ["Ta", 0.7072, 0.0633, 0.5088], ["O", 0.7195, 0.6534, 0.7817], ["O", 0.7303, 0.4722, 0.645], ["O", 0.3543, 0.7891, 0.6877], ["Ta", 0.3992, 0.4241, 0.6707], ["Ta", 0.0226, 0.8807, 0.8289], ["Ta", 0.8766, 0.4063, 0.6382], ["Ta", 0.1839, 0.5964, 0.5333], ["O", 0.1778, 0.5355, 0.9629], ["O", 0.895, 0.0842, 0.6142], ["O", 0.7895, 0.2906, 0.6075], ["O", 0.3004, 0.371, 0.6243], ["O", 0.8171, 0.7026, 0.7104], ["O", 0.4947, 0.3699, 0.7149], ["O", 0.9269, 0.5006, 0.599], ["O", 0.6492, 0.5161, 0.4801], ["O", 0.3336, 0.1725, 0.7436], ["Ta", 0.2226, 0.3296, 0.7555], ["O", 0.928, 0.8269, 0.5968], ["O", 0.7612, 0.5681, 0.9572], ["O", 0.5001, 0.2306, 0.9484], ["O", 0.6458, 0.7575, 0.8576], ["O", 0.3714, 0.8816, 0.4728], ["O", 0.7773, 0.5553, 0.8695], ["Ta", 0.0505, 0.1442, 0.6193], ["O", 0.0994, 0.3407, 0.9087], ["O", 0.2573, 0.7081, 0.7659], ["O", 0.9921, 0.5369, 0.9023], ["O", 0.6767, 0.9797, 0.6352], ["O", 0.422, 0.4461, 0.9641], ["Ta", 0.0183, 0.1841, 0.7848], ["Ta", 0.6889, 0.0076, 0.689], ["Ta", 0.7648, 0.6811, 0.8353], ["O", 0.4334, 0.7966, 0.8609], ["O", 0.1779, 0.1922, 0.798], ["Ta", 0.7511, 0.1382, 0.6143], ["O", 0.2446, 0.2743, 0.4979], ["O", 0.9653, 0.2929, 0.8207], ["O", 0.674, 0.0996, 0.5658], ["O", 0.1932, 0.4833, 0.7638], ["Ta", 0.9606, 0.6554, 0.6979], ["O", 0.512, 0.4619, 0.6342], ["Ta", 0.0996, 0.6274, 0.9295], ["Ta", 0.2057, 0.2322, 0.932], ["O", 0.5614, 0.988, 0.823], ["O", 0.5112, 0.0679, 0.8893], ["Ta", 0.3272, 0.4116, 0.8446], ["O", 0.3844, 0.921, 0.9775], ["Ta", 0.4716, 0.0474, 0.9461], ["O", 0.128, 0.1106, 0.8971], ["O", 0.9944, 0.2803, 0.6423], ["O", 0.562, 0.0225, 0.4941], ["Ta", 0.3417, 0.2238, 0.6185], ["O", 0.3733, 0.1078, 0.8225], ["O", 0.4857, 0.2998, 0.859], ["O", 0.8837, 0.3768, 0.4739], ["O", 0.2806, 0.5705, 0.8355]]}, "definitions": "The barrier for holes is the channel's valence edge less the insulator's, and that for electrons is the insulator's conduction edge less the channel's. By our own rule, the glass's valence edge passes over one filled level for every 20 anions, which in oxides usually puts it 0.2 to 0.7 eV under the highest, and with nitrogen can put it further. Its conduction edge passes over up to as many empty levels that are spread over fewer than ten atoms.", "run_times": ["r²SCAN and HSE06 on the channel's crystal in our DFT code (8 atoms): 91 s on 16 vCPUs (AMD EPYC).", "melt, quench and vibrations of the glass with PET-MAD, 6 runs (98 atoms): 900 to 1,981 s each on 4 vCPUs (AMD EPYC, Intel Xeon).", "r²SCAN relaxation of the glass in our DFT code, 6 runs (98 atoms): 135 to 507 s each on 16 vCPUs (AMD EPYC, Intel Xeon).", "levels of the glass in our DFT code, once with HSE06 and twice with dielectric-dependent PBE0, 6 runs (98 atoms): 205 to 414 s each on 16 vCPUs (AMD EPYC).", "melt and quench of the insulator on the channel with PET-MAD, 10 runs (233 atoms): 555 to 1,375 s each on 16 vCPUs (AMD EPYC, Intel Xeon).", "r²SCAN relaxation of the stack in our DFT code, 10 runs (233 atoms): 242 to 580 s each on 16 vCPUs (AMD EPYC, Intel Xeon)."]}